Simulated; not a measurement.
{"formula": "CaYCuSeS2", "space_group": "Cmcm", "property": "Seebeck coefficient against doping and temperature", "of": {"carriers": "electrons"}, "method": {"name": "Boltzmann equation at a constant relaxation time, on HSE06's bands with spin–orbit coupling, as our own script fitted them to its levels and r²SCAN's", "program": "The DFT code and BoltzTraP2 26.3.1", "known_error": "In our only tests with gaps over 1 eV in r²SCAN, on three oxides and TiCoSb, whose gaps reach 2.2 eV, it fell short of all 14 measured coefficients, typically by a third. Our checks add no k-points between the lines that a note describes, so a value can occasionally be off by several times what they show, above all where many bands cross near an edge, as in a supercell."}, "notes": ["Each mass is that of one parabolic band with as many electrons and the same conductivity or Seebeck coefficient.", "The values without an axis are for grains of all orientations side by side.", "While one sign of carrier conducts, the coefficient depends on how the relaxation time changes with energy, and not on its length. The second set of values has scattering in proportion to the density of states, which in doped crystals missed measurements by more, nearly always falling short, and sometimes had the wrong sign.", "The highest power factor is sought among the dopings of 10¹⁷ to 10²¹ per cm³ that give the coefficient the carriers' own sign, and leave the Fermi level within 0.5 eV of the gap.", "Doping only moves the Fermi level in the static crystal's bands, which is crude at 10²¹ per cm³. Phonon drag and polarons are left out, and whether the crystal can be so doped or so heated isn't calculated.", "The remaining notes are on the crystal's structure and ground state.", "r²SCAN puts Cu's and Ag's filled d levels too high, so such a compound's gap is typically 0.6 to 1.1 eV too narrow, and can close."], "values": {"net_doping_per_cm3": [1e+18, 1e+19, 1e+20, 1e+21], "seebeck_coefficient_microvolt_per_K": {"300 K": [-472, -276, -105, -27], "600 K": [-558, -361, -174, -52], "900 K": [-611, -414, -222, -75]}, "seebeck_coefficient_with_scattering_by_density_of_states_microvolt_per_K": {"300 K": [-434, -240, -77, -10], "600 K": [-516, -319, -135, -24], "900 K": [-563, -365, -175, -39]}, "seebeck_coefficient_by_axis_microvolt_per_K": {"a": {"300 K": [-470, -274, -104, -31], "600 K": [-558, -361, -175, -58], "900 K": [-614, -416, -226, -84]}, "b": {"300 K": [-486, -289, -112, -10], "600 K": [-566, -368, -176, -26], "900 K": [-608, -409, -214, -43]}, "c": {"300 K": [-468, -273, -102, null], "600 K": [-553, -356, -169, null], "900 K": [-605, -407, -215, null]}}, "conductivity_over_relaxation_time_1e18_per_ohm_m_s": {"300 K": [0.041, 0.41, 4.1, 36], "600 K": [0.041, 0.41, 4.0, 35], "900 K": [0.04, 0.39, 3.9, 34]}, "conductivity_over_relaxation_time_by_axis_1e18_per_ohm_m_s": {"a": {"300 K": [0.079, 0.79, 7.7, 72], "600 K": [0.077, 0.77, 7.6, 72], "900 K": [0.076, 0.76, 7.5, 71]}, "b": {"300 K": [0.018, 0.19, 2.0, 15], "600 K": [0.02, 0.2, 2.0, 14], "900 K": [0.02, 0.2, 1.9, 13]}, "c": {"300 K": [0.026, 0.26, 2.5, null], "600 K": [0.024, 0.24, 2.4, null], "900 K": [0.023, 0.23, 2.3, null]}}, "undoped_seebeck_coefficient_microvolt_per_K": {"900 K": -283}, "undoped_seebeck_coefficient_with_scattering_by_density_of_states_microvolt_per_K": {"900 K": -832}, "undoped_seebeck_coefficient_by_axis_microvolt_per_K": {"a": {"900 K": -409}, "b": {"900 K": -918}, "c": {"900 K": 246}}, "undoped_conductivity_over_relaxation_time_1e18_per_ohm_m_s": {"900 K": 2e-05}, "undoped_conductivity_over_relaxation_time_by_axis_1e18_per_ohm_m_s": {"a": {"900 K": 3.6e-05}, "b": {"900 K": 7.2e-06}, "c": {"900 K": 1.7e-05}}, "undoped_carriers_of_each_sign_per_cm3": {"900 K": 320000000000000.0}, "fermi_level_above_the_conduction_band_bottom_eV": {"300 K": [-0.08, -0.02, 0.08, 0.4], "600 K": [-0.21, -0.09, 0.06, 0.4], "900 K": [-0.36, -0.18, 0.02, 0.38]}, "conductivity_mass_in_electron_masses": {"300 K": [0.69, 0.68, 0.69, 0.79], "600 K": [0.7, 0.7, 0.7, 0.8], "900 K": [0.71, 0.71, 0.72, 0.82]}, "seebeck_mass_in_electron_masses": {"300 K": [0.85, 0.84, 0.82, 0.9], "600 K": [0.83, 0.83, 0.82, 0.88], "900 K": [0.83, 0.83, 0.83, 0.86]}, "highest_power_factor_over_relaxation_time_1e10_W_per_m_K2_s": {"300 K": 4.7, "600 K": 13, "900 K": 23}, "doping_at_that_power_factor_per_cm3": {"300 K": 6e+19, "600 K": 2e+20, "900 K": 3e+20}, "seebeck_coefficient_at_that_power_factor_microvolt_per_K": {"300 K": -137, "600 K": -134, "900 K": -136}, "gap_of_these_bands_eV": 2.05}, "structure": {"cell": {"a": 3.881, "b": 12.866, "c": 10.539}, "sites": [["Ca", "4c", 0, 0.2316, 0.25], ["Y", "4a", 0, 0, 0], ["Cu", "4c", 0, 0.5242, 0.25], ["Se", "4c", 0, 0.9058, 0.25], ["S", "8f", 0, 0.3651, 0.5788]], "relaxed_in": "r²SCAN", "starting_structure": "a calculated one from the Open Quantum Materials Database"}, "ground_state": {"method": "r²SCAN", "program": "dft", "energy_above_hull_meV_per_atom": 11, "magnetic_order": "none"}, "notes_on_the_results": {"notes": ["The bands are r²SCAN's, corrected by a fit to HSE06's own levels at 39 k-points. Near the edges the fit misses a point that is left out of it by about 3 meV, on average.", "The bands have a gap of 2.05 eV, against a gap of 1.43 eV in r²SCAN with spin–orbit coupling.", "Within 0.3 eV of their bottom, the conduction bands have minima at the zone-boundary point k = (0, 1, 0) (one valley). Here k is in the reciprocal axes of the conventional cell. Valleys with a barrier of under 15 meV between them count as one. Where two bands cross, the interpolation can make the crossing look like a valley.", "The sums count the calculated bands' states within 1.2 eV of the band edges, with BoltzTraP2's limit on the Fermi function's argument (fd._FD_XMAX) set to 60. For the second set, our script finds the mean squared velocity at each energy in bins of 0.005 meV, on up to eight randomly shifted k-meshes.", "BoltzTraP2 interpolated the bands from 248 k-points that symmetry leaves distinct, and misses further points near the edges by about 1 meV. The crystal's lattice planes lie up to 10.5 Å apart, so each k-point near a band edge was put on a line of 12 across the zone, at right angles to those planes. As a check, the sums were repeated with lines of half as many, and with a Fourier series that is smoother from one line to the next, each time with other random shifts. That changes the given tables of Seebeck coefficients and conductivities by 4% or less, with a coefficient's size taken as at least 86 μV/K and at most 500. Any that it changes by over 5%, or doesn't give, is null, as is an axis's coefficient wherever its conductivity is. So is any mass or power factor that rests on one, or itself changes by over 10%, or whose best doping isn't settled.", "The undoped values hang on the gap, and the coefficient above all on the assumption that electrons and holes have the same relaxation time. At 900 K they hold only for a perfect crystal, since a real one's defects can outnumber so few carriers. At 300 and 600 K so few carriers cross the gap that they aren't given."]}, "run_times": {"this_property": ["r²SCAN+SOC single point with band energies, 5 runs (12 atoms, 48 k-points): from 10 s (bands at 3 k-points) to 34 s (bands at 63 k-points) on 16 vCPUs (AMD EPYC), summing to 85 s.", "Gaussian-process model of a hybrid's correction to the bands, 3 runs: 1 s each on 4 vCPUs (Intel Xeon), summing to 3 s.", "HSE06+SOC single point with band energies, 2 runs (12 atoms, 20 k-points, light settings): 94 s (bands at 12 k-points) and 1.9 min (bands at 18 k-points) on 16 vCPUs (AMD EPYC).", "r²SCAN+SOC single point with band energies, 2 runs (12 atoms, 48 k-points): 39 s (bands at 82 k-points) and 82 s (bands at 81 k-points) on 16 vCPUs (Intel Xeon).", "BoltzTraP2, band interpolation and Boltzmann transport, 3 runs (12 atoms, 8 bands): from 7 s to 9 s (both of those: 248 irreducible k-points) on 4 vCPUs (AMD EPYC), summing to 24 s.", "BoltzTraP2, band interpolation and search for valleys (12 atoms, 8 bands, 91 irreducible k-points): 3 s on 4 vCPUs (AMD EPYC).", "Together these used 1.9 vCPU-hours."]}}